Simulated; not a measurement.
{"formula": "C19H17NS2", "space_group": "P-1", "property": "Bader charges", "method": {"name": "r²SCAN+rVV10, with Bader's analysis of the density", "program": "our DFT code", "known_error": "In our tests on over 100 crystals, our DFT code's and VASP's mean charges of an element differed by 0.01 e in the median, and by about 0.3 e at most, in perchlorates, where our DFT code's match a calculation with all the electrons."}, "notes": ["Sites are numbered by element in the order of the structure's list, and are given only where an element's atoms differ by 0.05 e or more.", "A Bader charge is not an oxidation state: in a salt it's usually smaller, and in an alloy it also counts how the atoms share the space.", "Our own script averages the atoms' charges, and gives any maximum of the density on a bond between two like atoms of a non-metal or metalloid to those atoms.", "The remaining notes are on the crystal's structure and ground state.", "In a crystal of molecules, the gap in r²SCAN+rVV10 was typically 35 to 45% narrower than by G₀W₀ in our tests."], "structure": {"cell": {"a": 8.71, "b": 10.179, "c": 10.097, "alpha": 100.75, "beta": 113.92, "gamma": 98.44}, "sites": [["C", "2i", -0.0104, 0.3788, 0.0937], ["C", "2i", -0.012, 0.4694, 0.2143], ["C", "2i", 0.0394, 0.1076, 0.3327], ["C", "2i", 0.1606, 0.0154, 0.3386], ["C", "2i", 0.1444, 0.3515, 0.1012], ["C", "2i", 0.1417, 0.5323, 0.3453], ["C", "2i", 0.2383, 1.0051, 0.2415], ["C", "2i", 0.2353, 0.1638, 0.7606], ["C", "2i", 0.2966, 0.8621, 0.4532], ["C", "2i", 0.2984, 0.4165, 0.2306], ["C", "2i", 0.2972, 0.5059, 0.3521], ["C", "2i", 0.273, 0.0907, 0.8694], ["C", "2i", 0.3495, 0.9188, 0.2537], ["C", "2i", 0.318, 0.7834, 0.5679], ["C", "2i", 0.38, 0.846, 0.3617], ["C", "2i", 0.3486, 0.2884, 0.7883], ["C", "2i", 0.423, 0.1459, 0.0063], ["C", "2i", 0.4649, 0.7302, 0.9678], ["C", "2i", 0.5003, 0.6586, 0.0773], ["H", "2i", 0.0049, 0.8964, 0.581], ["H", "2i", 0.1026, 0.2148, 0.3503], ["H", "2i", 0.1316, 0.5063, 0.7925], ["H", "2i", 0.1304, 0.6691, 0.0078], ["H", "2i", 0.1456, 0.2819, 0.0063], ["H", "2i", 0.1193, 0.1245, 0.6551], ["H", "2i", 0.2086, 0.0624, 0.1576], ["H", "2i", 0.3165, 0.8466, 0.6673], ["H", "2i", 0.3172, 0.3439, 0.7024], ["H", "2i", 0.3482, 0.6911, 0.862], ["H", "2i", 0.4125, 0.9069, 0.1805], ["H", "2i", 0.4173, 0.5562, 0.4523], ["H", "2i", 0.4116, 0.5627, 0.058], ["H", "2i", 0.4203, 0.3976, 0.2365], ["H", "2i", 0.4677, 0.779, 0.3748], ["H", "2i", 0.4382, 0.7496, 0.6025], ["H", "2i", 0.4531, 0.0901, 0.0915], ["N", "2i", 0.1886, 0.945, 0.4415], ["S", "2i", 0.1314, 0.6369, 0.5009], ["S", "2i", 0.1472, 0.9293, 0.8486]], "relaxed_in": "r²SCAN+rVV10", "starting_structure": "a measured one from the Crystallography Open Database"}, "values": {"mean_charges_e": {"C": 0.01, "H": 0.06, "N": -1.3, "S": 0.07}, "charges_of_unlike_sites_e": {"C1": -0.03, "C2": -0.02, "C3": -0.11, "C4": 0.58, "C5": -0.04, "C6": -0.17, "C7": -0.04, "C8": -0.02, "C9": 0.57, "C10": -0.05, "C11": -0.04, "C12": -0.21, "C13": -0.04, "C14": -0.09, "C15": -0.02, "C16": -0.05, "C17": -0.04, "C18": -0.05, "C19": -0.04, "H1": 0.1, "H2": 0.07, "H3": 0.06, "H4": 0.06, "H5": 0.07, "H6": 0.09, "H7": 0.07, "H8": 0.08, "H9": 0.04, "H10": 0.06, "H11": 0.07, "H12": 0.04, "H13": 0.06, "H14": 0.04, "H15": 0.06, "H16": 0.04, "H17": 0.04}, "mean_basin_volumes_Å3": {"C": 10.8, "H": 6.5, "N": 14.9, "S": 25.9}}, "ground_state": {"method": "r²SCAN+rVV10", "program": "our DFT code", "energy_above_hull_meV_per_atom": 171, "magnetic_order": "none"}, "notes_on_the_results": {"notes": ["The remaining notes are on the crystal's structure and ground state.", "Its volume ends 5% smaller than in the measured structure from which it began. The calculation leaves out thermal and zero-point expansion."]}, "run_times": {"this_property": ["Our DFT code, r²SCAN+rVV10 single point with Bader charges (78 atoms, 60 k-points): 34 s on 16 vCPUs (AMD EPYC)."]}}